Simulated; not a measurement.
{"formula": "La5InAl4", "space_group": "P4/mmm", "property": "Bader charges", "method": {"name": "r²SCAN, with Bader's analysis of the density", "program": "our DFT code", "known_error": "In our tests on over 100 crystals, our DFT code's and VASP's mean charges of an element differed by 0.01 e in the median, and by about 0.3 e at most, in perchlorates, where our DFT code's match a calculation with all the electrons."}, "notes": ["A Bader charge is not an oxidation state: in a salt it's usually smaller, and in an alloy it also counts how the atoms share the space.", "Our own script averages the atoms' charges, and gives any maximum of the density on a bond between two like atoms of a non-metal or metalloid to those atoms.", "Electrons between the atoms, as in an electride, count as an atom's unless the density has a maximum there."], "structure": {"cell": {"a": 3.83, "c": 19.355}, "sites": [["La", "1a", 0, 0, 0], ["La", "2g", 0, 0, 0.1954], ["La", "2g", 0, 0, 0.3925], ["In", "1d", 0.5, 0.5, 0.5], ["Al", "2h", 0.5, 0.5, 0.0976], ["Al", "2h", 0.5, 0.5, 0.2939]], "relaxed_in": "r²SCAN", "starting_structure": "a calculated one from the Alexandria database"}, "values": {"mean_charges_e": {"La": 1.12, "In": -1.11, "Al": -1.12}, "mean_basin_volumes_Å3": {"La": 25.6, "In": 34.4, "Al": 30.4}}, "ground_state": {"method": "r²SCAN", "program": "our DFT code", "energy_above_hull_meV_per_atom": 73, "magnetic_order": "none"}, "run_times": {"this_property": ["Our DFT code, r²SCAN single point with Bader charges (10 atoms, 324 k-points): 24 s on 4 vCPUs (AMD EPYC)."]}}